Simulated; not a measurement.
{"formula": "Ag2Cu2Cl7", "space_group": "P-1", "property": "magnetic ground state among collinear orders", "method": {"name": "r²SCAN+U+rVV10 (U = 3 eV on Cu)", "program": "dft", "known_error": "It can choose the wrong order, or give one to a crystal that really has none, and on three antiferromagnets of divalent Cu in our tests, r²SCAN with a U made the strongest coupling 1.3 to 1.9 times the measured one. Its competing phases and elements may have used any of our builds. Put on one zero, their energies agreed within 0.13 meV per atom in nine of ten, but about one magnetic run in fifty ended in another state."}, "notes": ["The moments are spins alone, and a site's is that within a sphere whose radius is about 0.4 of its atom's shortest bond.", "A label such as Cl2 counts that element's sites, in the structure's order.", "In our tests on five chlorides and bromides, the gap in r²SCAN with a U was up to 1.5 eV too narrow.", "Where Cu is beyond divalent, the gap and the moments can be false: r²SCAN with a U gave both to LaCuO₃, whose films are paramagnetic metals (Wang et al., arXiv:2504.07369, 2025)."], "caution": "Some of these results are doubtful; see the notes after them.", "structure": {"cell": {"a": 6.347, "b": 6.673, "c": 6.892, "alpha": 65.76, "beta": 89.07, "gamma": 86.5}, "sites": [["Ag", "2i", 0.4909, 0.3057, 0.2949], ["Cu", "2i", 0.1306, 0.2847, 0.7166], ["Cl", "1a", 0, 0, 0], ["Cl", "2i", 0.2371, 0.5763, 0.4148], ["Cl", "2i", 0.2551, 0.4347, 0.9347], ["Cl", "2i", 0.2558, 0.0484, 0.5669]], "relaxed_in": "r²SCAN+U+rVV10 (U = 3 eV on Cu)", "starting_structure": "a calculated one from the Alexandria database"}, "values": {"magnetic_order": "antiferromagnetic", "kind_of_order_is_decided_in_this_method": true, "net_moment_μB_per_formula_unit": 0.0, "site_moments_μB": {"Ag": [0.2, -0.2], "Cu": [0.51, -0.51], "Cl2": [0.14, -0.14], "Cl3": [0.1, -0.1], "Cl4": [0.16, -0.16]}, "list_of_orders": [{"order": "the ground state's order (spins opposed in none of the Cu–Cu pairs at 3.55 Å, none of the Ag–Cu pairs at 3.65 Å, half of the Ag–Ag pairs at 3.86 Å, none at 4.52 Å, half of the Ag–Cu pairs at 4.57 Å and all of the Cu–Cu pairs at 4.61 Å)", "energy_meV_per_magnetic_atom": -70}, {"order": "spins opposed in all of the Cu–Cu pairs at 3.55 Å, none of the Ag–Cu pairs at 3.65 Å, none of the Ag–Ag pairs at 3.86 Å, none at 4.52 Å, none of the Ag–Cu pairs at 4.57 Å and all of the Cu–Cu pairs at 4.61 Å", "energy_meV_per_magnetic_atom": -69}, {"order": "spins opposed in all of the Cu–Cu pairs at 3.55 Å, half of the Ag–Cu pairs at 3.65 Å, none of the Ag–Ag pairs at 3.86 Å, none at 4.52 Å, half of the Ag–Cu pairs at 4.57 Å and all of the Cu–Cu pairs at 4.61 Å", "energy_meV_per_magnetic_atom": -67}, {"order": "parallel spins", "energy_meV_per_magnetic_atom": 0}]}, "ground_state": {"method": "r²SCAN+U+rVV10", "program": "dft", "energy_above_hull_meV_per_atom": 102}, "notes_on_the_results": {"notes": ["By their coarse meshes of k-points, the list's energies can be several meV off.", "The crystal's relaxation began in space group C2/m with 11 atoms in the primitive cell, and didn't keep that symmetry.", "Spins are parallel out to 3.53 Å, and opposed in all of the Cu–Cu pairs at 4.56 Å and in none at 5.77 Å. The spins form (001) layers 2.7 to 3.6 Å apart, two up and two down. The pairs that Cl bridges at over 140° are Cu–Cl–Cu at 4.56 Å (180°), all opposed.", "This is the lowest state found from 22 collinear starts. The list's distances and energies, per Cu, are from rougher runs with fewer k-points, on the structure relaxed from parallel spins. With the two compared states relaxed and with the full k-points, this state lies 85 meV per Cu below parallel spins. The list leaves out further states, from −61 up.", "The electrons with a U may settle in several states, and this is the lowest that a search found in this cell."]}}